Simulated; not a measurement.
{"formula": "Cs2PbPdF6", "space_group": "Fm-3m", "property": "magnetic ground state among collinear orders", "method": {"name": "r²SCAN", "program": "dft", "known_error": "On insulators without a U in our tests, it told rightly whether a magnet has a net moment or is an antiferromagnet in 124 of 135, missed measured ordered moments by 0.4 μB on average, and gave an order to 9 of 22 that really have none. Its competing phases and elements may have used any of our builds. Put on one zero, their energies agreed within 0.13 meV per atom in nine of ten, but about one magnetic run in fifty ended in another state."}, "notes": ["The moments are spins alone, and a site's is that within a sphere whose radius is about 0.4 of its atom's shortest bond.", "The values with spin–orbit coupling rest on a further run, with no atom moved and the spins started along c. All the others leave it out."], "caution": "Some of these results are doubtful; see the notes after them.", "values": {"magnetic_order": "antiferromagnetic", "kind_of_order_is_decided_in_this_method": true, "net_moment_μB_per_formula_unit": 0.0, "site_moments_μB": {"Pd": [1.38, -1.38], "F": [0.06, -0.06]}, "with_spin_orbit": {"sizes_of_spin_moments_μB": {"Pd": 1.37}}, "without_it_on_the_same_k_points": {"sizes_of_spin_moments_μB": {"Pd": 1.38}}, "list_of_orders": [{"order": "the ground state's order (spins opposed in half of the Pd–Pd pairs at 6.50 Å)", "energy_meV_per_magnetic_atom": -25}, {"order": "spins opposed in 2/3 of the Pd–Pd pairs at 6.50 Å", "energy_meV_per_magnetic_atom": -8.1}, {"order": "parallel spins", "energy_meV_per_magnetic_atom": 0}, {"order": "no moments", "energy_meV_per_magnetic_atom": 886}]}, "structure": {"cell": {"a": 9.196}, "sites": [["Cs", "8c", 0.25, 0.25, 0.25], ["Pb", "4a", 0, 0, 0], ["Pd", "4b", 0.5, 0.5, 0.5], ["F", "24e", 0.2623, 0, 0]], "relaxed_in": "r²SCAN", "starting_structure": "a calculated one from the Alexandria database"}, "ground_state": {"method": "r²SCAN", "program": "dft", "energy_above_hull_meV_per_atom": 20}, "notes_on_the_results": {"notes": ["By their coarse meshes of k-points, the list's energies can be several meV off.", "Spins are opposed in half of the Pd–Pd pairs at 6.50 Å and in all at 9.20 Å. The spins form alternating (111) layers, 5.3 Å apart. With its spins parallel, the net moment is 2.00 μB per formula unit, which counts the spin outside the spheres too.", "This is the lowest state found from four collinear starts. The list's distances and energies, per Pd, are from rougher runs with fewer k-points, on the structure relaxed from parallel spins. With the full k-points, and relaxed only where that promised a gain, this state lies 25 meV per Pd below parallel spins. Relaxing this order promised next to no gain, so its structure is the one to which the parallel start relaxed. In the list, the state at +886 is a metal.", "Without a U, the gap in r²SCAN of a compound with moments on an open d shell can be several times too narrow."]}}